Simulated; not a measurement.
{"formula": "La2ScTiO6", "space_group": "P2_1/c", "property": "effective masses", "method": {"name": "r²SCAN+U without spin–orbit coupling or phonons, as the bare bands' conductivity masses, averaged over each edge's carriers at 300 K", "program": "The DFT code and BoltzTraP2 26.3.1"}, "notes": ["A carrier's mass is the harmonic mean over directions.", "The distance to the next band is the least at one k-point, among the states within 0.1 eV of the edge.", "A density-of-states mass is that of one band with both spins which would hold as many carriers.", "The moments are held in their order, which a real crystal may have lost at 300 K. Another order, even of nearly the same energy, can halve or double a heavy mass.", "These masses can depend strongly on the U, and with the same U two codes differed by a quarter in one of our tests. Real carriers in such a crystal may hop as small polarons, which are left out.", "Coordinates of k are in the reciprocal axes of the conventional cell.", "The remaining notes are on the crystal's structure and ground state.", "r²SCAN+U can choose the wrong magnetic order, or give one to a crystal that really has none.", "A U can give moments to a compound with one d electron that really has none, as it does the metal SrVO₃, and VO₂, whose ions really pair."], "caution": "Some of these results are doubtful; see the notes after them.", "values": {"electron_mass_mₑ": 1.4, "electron_masses_by_direction_mₑ": {"at 4° from c": 1.1, "along b": 1.4, "at 4° from the normal to the bc plane": 1.8}, "electron_density_of_states_mass_mₑ": 0.86, "effective_density_of_conduction_states_at_300_K_per_cm3": 2e+19, "conduction_bottom_at": "Γ", "distance_to_the_next_conduction_band_of_its_spin_eV": 0.15, "distance_to_the_conduction_bottom_of_the_other_spin_eV": 0.28, "hole_mass_mₑ": 7.9, "hole_masses_by_direction_mₑ": {"along b": 3.9, "at 10° from c": 10, "at 10° from the normal to the bc plane": 36}, "hole_density_of_states_mass_mₑ": 11, "effective_density_of_valence_states_at_300_K_per_cm3": 9.4e+20, "valence_top_at": "near k = (0.23, 0.37, 0.06)", "distance_to_the_next_valence_band_of_its_spin_eV": 0.0, "distance_to_the_valence_top_of_the_other_spin_eV": "over 3"}, "structure": {"cell": {"a": 5.665, "b": 5.725, "c": 9.752, "beta": 124.97}, "sites": [["La", "4e", 0.2623, 0.0487, 0.7521], ["Sc", "2a", 0, 0, 0], ["Ti", "2d", 0.5, 0, 0.5], ["O", "4e", 0.162, 0.0199, 0.2539], ["O", "4e", 0.2524, 0.7006, 0.045], ["O", "4e", 0.3456, 0.2062, 0.0509]], "relaxed_in": "r²SCAN+U (U = 1.4 eV on Ti)", "starting_structure": "a calculated one from the Alexandria database"}, "ground_state": {"method": "r²SCAN+U", "program": "dft", "energy_above_hull_meV_per_atom": 3, "magnetic_order": "ferromagnetic", "kind_of_order_is_decided_in_this_method": false}, "notes_on_the_results": {"notes": ["Holes, whose edge lies at a point near k = (0.23, 0.37, 0.06): 3.91 mₑ along b, 10.4 at 10° from c and 36.2 at 10° from the normal to the bc plane, with a harmonic mean of 7.91. Their density-of-states mass, that of one band with both spins which would hold as many carriers as all their valleys do, is 11.2 mₑ. At the edge's own wavevector, the next band of its spin lies 0.04 eV lower. Among the states within 0.1 eV of the edge, that vertical distance falls to zero. The other spin's edge lies about 3.01 eV lower.", "HSE06 puts the valence top at zone-boundary point k = (0.5, 0.5, 0), so the holes' masses may differ from these.", "The gap of these bands, 1.23 eV, is well under HSE06's, 2.13, but HSE06 can overstate the gaps of such compounds, so either may be the nearer.", "The remaining notes are on the crystal's structure and ground state.", "The magnetic order is undecided, since the lowest states are too close to rank with confidence.", "The gap depends on the order: in r²SCAN+U and on the same k-points, another state, with opposed spins and no net moment, has a gap that is 0.15 eV wider."], "on_the_method": {"known_error": "We have no test on magnets or on bands as narrow as its holes', whose masses depend strongly on the functional and the U, and whose real carriers often hop as small polarons."}}, "run_times": {"this_property": ["r²SCAN+U single point with band energies, 6 runs (20 atoms, 192 k-points, spin-polarised): from 33 s (bands at 1 k-point) to 97 s (bands at 320 k-points) on 16 vCPUs (AMD EPYC), summing to 6.1 min.", "BoltzTraP2, band interpolation and Boltzmann transport (20 atoms, 8 bands, 571 irreducible k-points): 9 s on 4 vCPUs (Intel Xeon).", "Together these used 99 vCPU-minutes."]}}